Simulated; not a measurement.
{"step": "PF3* → PF2* + F*", "face": "CoSi(100)", "about": "Part of a network of reactions for the thermal atomic layer deposition of CoSi on itself. The slab was cut from the crystal at rev-vdW-DF2's lattice (a = 4.419 Å), and is 7.5 Å thick, with its lowest 50% of atoms held and Co and Si outermost. In rev-vdW-DF2 it had the lowest surface energy, by only 1 to 3%, of 29 endings of 6 low-index faces that aren't polar, each in its smallest cell, at chemical potentials midway between those of the film's equilibria with its two neighbouring solids. In rev-vdW-DF2's tests of this slab with Cl, CO and an adatom, a finer k-mesh than the energies' moved an energy of adsorption by up to 0.008 eV (0.5%), a wider cell (where the site was the same) by 0.005 eV (0.3%), and more held layers by 0.01 eV (0.7%), where the percentages are of those energies' mean size. The clean slab has no moment in rev-vdW-DF2, but r²SCAN+rVV10 has a magnetic state that is 20 meV an atom lower, which isn't used.", "method": "Plane-wave PAW DFT in our DFT code. rev-vdW-DF2 made the structures and vibrations, from starts that learned potentials proposed, and r²SCAN+rVV10, optB88-vdW and RPBE are single points on those structures. optB88-vdW is close kin to rev-vdW-DF2, so their agreement shows little, and RPBE has no dispersion, so it binds large fragments too weakly. A star marks what is adsorbed. Each fragment is alone in its cell on a clean face, where a film that grows is crowded and rough. Energies are electronic, with no zero-point energy unless they say so. The slab is Co48Si48, with its lowest 48 atoms held, in a cell of 1.17 nm² by 25 Å, with a dipole correction. Its k-mesh is 2×2 shifted for structures and 3×3 for energies, which are extrapolated from a Gaussian smearing of 0.2 eV. Each energy had a search for lower electronic states. rev-vdW-DF2's also tested for a magnet, and the other methods have spin only where it found one. Wavenumbers are with the slab held still, so by the reduced mass the stretch of a bond to one of its atoms is too low, by up to about half where that atom is much the lighter. Reactants and products are each at their lowest found, and apart, from runs that aren't among those timed here. Free molecules and solids were relaxed in rev-vdW-DF2 too, in cells and meshes of their own, and each method has one cutoff for them and the slab. Atoms count as bonded within 1.22 times the sum of their covalent radii plus 0.1 Å, and hollows of different stacking aren't told apart.", "search": "The learned potential PET-MAD began 18 scans and 40 guesses with the bonds half made, and refined the lowest, which it also tried at 24 other places. Another learned potential climbed from 32 copies of the lowest tops. DFT tried 1 of the lowest paths, and a lower one may exist. Moves between sites and conformers are taken to be faster than the step. One calculator jumped between all these structures, which is the likely cause of any warning on its trajectory's energy.", "known_errors": ["Against 15 barriers of small molecules on Ru, Rh, Ir and NiAl, derived from measurements (three are those of functionals that match molecular beams, one of them RPBE), the mean absolute error was 0.41 eV (46% of the mean size) in rev-vdW-DF2, 0.50 (55%) in r²SCAN+rVV10, 0.35 (39%) in optB88-vdW and 0.16 (18%) in RPBE. On average rev-vdW-DF2 put the 7 from the gas 0.56 eV (77%) too low, the 5 splittings on the surface 0.29 eV (31%) too low and the 3 recombinations 0.28 eV (22%) too high. In rev-vdW-DF2, 29 differences between them of over 0.2 eV (0.87 on average) were 58% off, and 86% had the right sign. So rev-vdW-DF2 missed our pass mark (0.2 eV and 25%, with differences under 50% off and 85% right in sign). RPBE met it. Trends between faces are barely tested. No measured case had a halogen, a precursor or a large ligand, or was on Mo or a silicide.", "A random 162 steps were searched again on PET-MAD alone, about three times as hard and from another seed. In rev-vdW-DF2 its top was over 0.1 eV lower (about 14% of a typical barrier) in 24, and that much higher in 11. Only 10 of the lower ones were converged saddles that lead to the products, and those were at most 0.5 eV lower.", "As a test of the program alone, VASP made r²SCAN+rVV10 single points on the same structures for 1099 steps of smaller fragments without spin. Its barriers differed from our DFT code's by a mean 0.004 eV (0.6% of their mean size), and by at most 0.03."], "outcome": "The top is a saddle that was converged on DFT's forces, with a negative curvature along its mode. DFT relaxations from its two sides gave the structures before and after it. Those could stop at 0.05 eV/Å, so either may be a shelf and no true minimum.", "top_above_the_reactants_eV": {"rev-vdW-DF2": 0.8, "r²SCAN+rVV10": 0.9, "optB88-vdW": 0.81, "RPBE": 0.91, "range": "0.11 eV, 13% of their mean size (0.10 eV without RPBE)"}, "top_above_the_free_molecule_eV": {"rev-vdW-DF2": -1.05, "r²SCAN+rVV10": -1.33, "optB88-vdW": -1.03, "RPBE": -0.39, "range": "0.94 eV, 99% of their mean size (0.30 eV without RPBE)", "signs": "agree"}, "reaction_energy_eV": {"rev-vdW-DF2": 0.28, "r²SCAN+rVV10": 0.3, "optB88-vdW": 0.25, "RPBE": 0.31, "range": "0.06 eV, 21% of their mean size (0.05 eV without RPBE)", "signs": "agree"}, "rates": {"about": "By transition-state theory, at kT/h over the highest in free energy of the top and the two sides, with no tunnelling, diffusion or count of equivalent paths. Where two fragments meet, a constant is per site, and is to be multiplied by both coverages. The adsorbate's atoms vibrate harmonically on a rigid slab, with imaginary modes and those under 50 cm⁻¹ raised to that, which understates the entropy of what is loosely bound.", "°C": [200, 300, 400], "forward": {"rev-vdW-DF2_zero_point_change_to_the_top_eV": -0.04, "rev-vdW-DF2_prefactor_over_the_top_at_300_°C_per_s": "2.8e+12", "log10_rate_constant_per_s": {"rev-vdW-DF2": [4.3, 5.8, 6.8], "r²SCAN+rVV10": [3.3, 4.9, 6.1], "optB88-vdW": [4.2, 5.7, 6.7], "RPBE": [3.2, 4.8, 6.0], "range": [1.1, 1.0, 0.8], "range_without_RPBE": [1.0, 0.9, 0.7]}}, "backward": {"rev-vdW-DF2_zero_point_change_to_the_top_eV": -0.01, "rev-vdW-DF2_prefactor_over_the_top_at_300_°C_per_s": "3.3e+12", "log10_rate_constant_per_s": {"rev-vdW-DF2": [7.1, 8.0, 8.7], "r²SCAN+rVV10": [6.3, 7.4, 8.1], "optB88-vdW": [6.6, 7.7, 8.4], "RPBE": [6.3, 7.4, 8.1], "range": [0.8, 0.6, 0.6], "range_without_RPBE": [0.8, 0.6, 0.6]}}, "from_the_gas": {"about": "Of an ideal gas that is trapped at every collision, and then either leaves or takes this step, on 15 sites a nm².", "collisions_per_site_and_s_at_10_Pa": [8600.0, 7800.0, 7200.0], "log10_chance_per_collision": {"rev-vdW-DF2": [0.0, 0.0, 0.0], "r²SCAN+rVV10": [0.0, 0.0, 0.0], "optB88-vdW": [0.0, 0.0, 0.0], "RPBE": [-0.7, -1.2, -1.5], "range": [0.7, 1.2, 1.5], "range_without_RPBE": [0.0, 0.0, 0.0]}}}, "in_rev-vdW-DF2": {"apart": {"PF3*": "P to 1 Co", "F*": "F to 1 Si", "PF2*": "P to 1 Co and 1 Si"}, "along_the_path": {"before": {"eV_against_the_top_on_the_structures_mesh": -0.74, "parting_F1–P2_Å": 1.59, "bonded": "P to 1 Co"}, "top": {"eV_against_the_top_on_the_structures_mesh": 0.0, "parting_F1–P2_Å": 2.08, "bonded": "F to 1 Si; P to 1 Co and 1 Si"}, "after": {"eV_against_the_top_on_the_structures_mesh": -0.26, "parting_F1–P2_Å": 3.1, "bonded": "F to 1 Si; P to 1 Co"}}, "at_the_top": {"bonds_to_the_slab_Å": {"F1–Si(s)": [1.81], "P2–Co(s)": [1.97], "P2–Si(s)": [2.83]}, "own_bonds_Å": {"F1–P2": 2.08, "P2–F3": 1.58, "P2–F4": 1.58}, "bader_charge_e": -0.52, "bader_charges_e": {"F1": -0.81, "P2": 1.86, "F3": -0.78, "F4": -0.78}, "work_function_eV": {"clean": 4.79, "with_it": 4.85}, "d_band_centre_of_the_bonded_atoms_when_clean_eV": -1.05, "largest_move_of_a_slab_atom_Å": 0.16, "wavenumbers_cm-1": "174i 39 92 104 180 236 240 274 400 473 816 845", "structure_Å": "F1 0.00 0.00 1.86; P2 1.95 -0.72 1.97; F3 2.25 0.43 3.01; F4 1.44 -1.78 3.02; Si(s) 0.07 0.23 0.07; Co(s) 2.36 -0.87 0.05"}}, "notes": ["No barrier was sought between the gas and its adsorbed state."], "run_times": ["a search for a fragment's poses with the learned potential PET-MAD (100 atoms): 253 s on 16 vCPUs (AMD EPYC).", "a search for a step's saddles with the learned potential PET-MAD, 2 runs (100 atoms): 1,337 to 1,342 s each on 16 vCPUs (AMD EPYC).", "rev-vdW-DF2 search for a saddle and its ends in our DFT code, with the learned potential PET-MAD choosing the steps, 2 runs (100 atoms): 312 to 361 s each on 16 vCPUs (AMD EPYC).", "rev-vdW-DF2 relaxation of a slab in our DFT code (96 atoms): 26 s on 16 vCPUs (AMD EPYC).", "rev-vdW-DF2 single point on a slab in our DFT code, with a search for lower electronic states, 3 runs (96 to 100 atoms): 18 to 381 s each on 16 vCPUs (AMD EPYC).", "r²SCAN+rVV10 single point on a slab in our DFT code, with a search for lower electronic states, 2 runs (96 to 100 atoms): 149 to 173 s each on 16 vCPUs (AMD EPYC).", "optB88-vdW single point on a slab in our DFT code, with a search for lower electronic states, 2 runs (96 to 100 atoms): 41 to 42 s each on 16 vCPUs (AMD EPYC).", "RPBE single point on a slab in our DFT code, with a search for lower electronic states, 2 runs (96 to 100 atoms): 36 s each on 16 vCPUs (AMD EPYC).", "searches for saddles and their ends with a learned potential, and not DFT (100 atoms): 23 s on one shared H100.", "rev-vdW-DF2 force constants of an adsorbate by finite differences in our DFT code (100 atoms): 362 s on 16 vCPUs (AMD EPYC)."]}